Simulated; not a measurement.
{"material": "amorphous LaTaO₄ on monolayer MoSe₂", "family": "amorphous insulators on monolayer channels", "design": {"channel": "MoSe2", "host": "La", "guest": "Ta", "share": 0.5, "nitrogen": 0}, "what": "one periodic stack of amorphous LaTaO₄ and monolayer MoSe₂, with two interfaces", "formula": "La19Mo12Ta19H8O80Se24", "method": "A stack is periodic, with one perfect trigonal prismatic sheet of 12 formula units between the two faces of a film of the insulator. The film was melted and quenched alone by the learned potential PET-MAD, with every mass set to 25 u, and four hydrogens on each face, which extra anions balance (two H₂O in an oxide). Restraints kept it within 21 Å, the anions apart, and each hydrogen on an anion near its face. That potential, with D3's dispersion, laid the sheet on the film and set the stack's height. Then r²SCAN+rVV10 relaxed its atoms for up to about eight steps at Γ, and r²SCAN at one other k-point lined up the sheet and the film's middle by the potentials at their atoms. The insulator's edges are medians over 6 cells of the glass alone, which PET-MAD quenched and r²SCAN relaxed. They are from PBE0 with 1/ε∞ of exact exchange, in one snapshot of PET-MAD's zero-point and 300 K vibrations. The sheet is cut from the 2H crystal, as r²SCAN+rVV10 relaxes that. Its edges are the free sheet's in HSE06, each moved as spin–orbit coupling moves r²SCAN's. The code is our DFT code, but for the crystal, the spin–orbit shifts and the glass's ε∞, which are VASP's.", "check_against_measurements": {"summary": "This method failed its check, against 20 barriers for holes by photoemission on MoS₂ and WS₂ of one or more layers. A change of insulator was 1.31 eV off (root mean square), where 0.5 was allowed and predicting no change gives 1.28. The values were 1.0 eV off, and the worst, one each of TiO₂ and ZnO, 2.5 eV. Three changes of channel on silica were 0.95 eV off, against 0.57. Six conduction edges by internal photoemission were from 0.4 eV too low to 1.4 eV too high. These figures are from before hydrogen was tethered to the anions in the melt. The channel's gap, which the barrier for electrons subtracts, is unchecked, as are the density, the permittivity and the bonds.", "properties": {}}, "caveats": ["The barriers rest on the dipoles of the film's faces, which the potential and the assumed amount of hydrogen set, and the standard errors leave that out. The potential feels no long-range field, and nothing keeps a film unpolarised. So a stack's barriers are for the film's middle, between faces whose own can differ by 2 eV. An insulator that is grown on a sheet may meet it quite differently, and its screening of the sheet's gap isn't included.", "A stack has a gap if r²SCAN gives it over 0.3 eV at its one k-point. The others are averaged in, and the mean is unsound if they are the majority.", "By our own rule, a cell is partly crystallised if its cations' strongest Bragg peak is over half a perfect crystal's. Glassy ones have 0.15 to 0.4 of it, and some lie between.", "The hybrid's gaps of these glasses can miss those of real films by about 2 eV either way. Silica's is 9.9 eV against a measured 8.9 (Afanas'ev and Stesmans, 2000).", "The quick quench leaves defects in some films, such as molecules of water, or silicon with under four anions."], "this_stack": {"electron_barrier_ev": 2.509, "hole_barrier_ev": 1.489, "r2scan_gap_at_one_k_point_ev": 1.976}, "mean_of_all_stacks": {"electron_barrier_ev": 2.312, "hole_barrier_ev": 1.686, "percent_with_a_gap": 100.0}, "partly_crystallised": false, "strongest_bragg_peak_of_the_cations": 0.216, "closest_pair_across_without_hydrogen": {"atoms": "Se–O", "angstrom": 2.95}, "hydrogens_on_no_anion": 0, "oxygens_with_two_or_more_hydrogens": 2, "quench_ps": 15.0, "structure_from_learned_potential": {"lattice_angstrom": [[11.46, 0.0, 0.0], [-5.73, 9.924, 0.0], [0.0, 0.0, 25.908]], "sites_fractional": [["Mo", 0.1597, 0.656, 0.0638], ["Se", 0.8272, 0.3232, 0.0005], ["Se", 0.8276, 0.3229, 0.1282], ["Mo", 0.327, 0.9878, 0.064], ["Se", 0.9922, 0.6546, 0.0002], ["Se", 0.9942, 0.6571, 0.1279], ["Mo", 0.1616, 0.1604, 0.0643], ["Se", 0.8274, 0.8239, 1.0], ["Se", 0.8279, 0.8238, 0.1278], ["Mo", 0.3278, 0.49, 0.0638], ["Se", 0.9943, 0.1578, 0.0003], ["Se", 0.9947, 0.1576, 0.1283], ["Mo", 0.4943, 0.8231, 0.0639], ["Se", 0.1604, 0.4894, 0.0002], ["Se", 0.1615, 0.4908, 0.1277], ["Mo", 0.4925, 0.3232, 0.0636], ["Se", 0.1621, 0.9932, 0.0015], ["Se", 0.1604, 0.9906, 0.1267], ["Mo", 0.6607, 0.6576, 0.0638], ["Se", 0.3277, 0.3239, 0.9993], ["Se", 0.3281, 0.3246, 0.1283], ["Mo", 0.8286, 0.9907, 0.0642], ["Se", 0.4945, 0.6568, 0.9999], ["Se", 0.4936, 0.657, 0.1276], ["Mo", 0.6614, 0.1557, 0.0642], ["Se", 0.3272, 0.822, 0.9999], ["Se", 0.3262, 0.8215, 0.1277], ["Mo", 0.8271, 0.4898, 0.0643], ["Se", 0.4945, 0.1556, 0.0009], ["Se", 0.4917, 0.1544, 0.1264], ["Mo", 0.9927, 0.8221, 0.0639], ["Se", 0.6604, 0.4895, 0.0], ["Se", 0.6598, 0.491, 0.1273], ["Mo", 0.9946, 0.3235, 0.0643], ["Se", 0.6619, 0.99, 0.0], ["Se", 0.6605, 0.9893, 0.1282], ["Ta", 0.0578, 0.8777, 0.6741], ["Ta", 0.0782, 0.4246, 0.7003], ["O", 0.9895, 0.0935, 0.4896], ["O", 0.9619, 0.3348, 0.3757], ["Ta", 0.8753, 0.8962, 0.7706], ["O", 0.69, 0.5827, 0.5789], ["O", 0.6313, 0.8027, 0.635], ["Ta", 0.777, 0.5118, 0.5295], ["La", 0.3672, 0.6726, 0.4994], ["O", 0.1917, 0.4844, 0.5403], ["O", 0.5836, 0.1972, 0.7814], ["O", 0.4465, 0.6091, 0.581], ["O", 0.8305, 0.9402, 0.7108], ["O", 0.3445, 0.3606, 0.6522], ["O", 0.2281, 0.7702, 0.5003], ["O", 0.509, 0.946, 0.862], ["O", 0.0836, 0.6908, 0.4012], ["La", 0.8009, 0.8535, 0.3344], ["La", 0.6491, 0.4519, 0.3097], ["O", 0.0288, 0.3936, 0.2757], ["Ta", 0.6028, 0.6262, 0.4268], ["O", 0.6547, 0.5155, 0.4665], ["O", 0.3843, 0.3495, 0.5541], ["O", 0.9442, 0.307, 0.6518], ["O", 0.2127, 0.0737, 0.4919], ["La", 0.0761, 0.6861, 0.7738], ["O", 0.089, 0.0501, 0.6648], ["O", 0.1725, 0.2627, 0.3184], ["O", 0.5225, 0.4551, 0.8522], ["O", 0.4464, 0.9789, 0.3364], ["O", 0.5067, 0.679, 0.8384], ["Ta", 0.6529, 0.7278, 0.5743], ["O", 0.6677, 0.05, 0.398], ["La", 0.0594, 0.0278, 0.5665], ["La", 0.5189, 0.3241, 0.6273], ["O", 0.2099, 0.7572, 0.2927], ["Ta", 0.5336, 0.8919, 0.3699], ["O", 0.0759, 0.85, 0.8961], ["O", 0.9184, 0.6532, 0.8418], ["O", 0.8145, 0.743, 0.4135], ["O", 0.7023, 0.2774, 0.321], ["Ta", 0.3621, 0.9724, 0.6297], ["O", 0.9394, 0.0309, 0.3884], ["O", 0.6117, 0.7303, 0.4998], ["La", 0.021, 0.5667, 0.3248], ["O", 0.8301, 0.5279, 0.3767], ["O", 0.255, 0.8544, 0.8126], ["O", 0.9502, 0.7722, 0.6223], ["O", 0.49, 0.3853, 0.7593], ["O", 0.7719, 0.9359, 0.8218], ["La", 0.1004, 0.7076, 0.5706], ["O", 0.5256, 0.8641, 0.7586], ["La", 0.7562, 0.97, 0.473], ["O", 0.6345, 0.8097, 0.4048], ["La", 0.408, 0.7014, 0.6749], ["La", 0.2476, 0.2149, 0.7327], ["O", 0.921, 0.7025, 0.5076], ["Ta", 0.5197, 0.2965, 0.8269], ["O", 0.7318, 0.4141, 0.8101], ["O", 0.193, 0.611, 0.7226], ["Ta", 0.3198, 0.2326, 0.3378], ["O", 0.2307, 0.2182, 0.41], ["O", 0.5479, 0.9428, 0.5134], ["O", 0.317, 0.7953, 0.6065], ["O", 0.144, 0.9495, 0.2522], ["O", 0.608, 0.8735, 0.3071], ["Ta", 0.2793, 0.4106, 0.591], ["O", 0.4606, 0.1017, 0.5783], ["O", 0.419, 0.2951, 0.278], ["La", 0.7405, 0.2892, 0.4106], ["O", 0.7283, 0.6935, 0.7831], ["O", 0.9595, 0.7907, 0.7351], ["O", 0.6872, 0.3432, 0.6842], ["Ta", 0.2914, 0.9398, 0.2858], ["La", 0.7437, 0.0505, 0.6615], ["O", 0.943, 0.4477, 0.7443], ["La", 0.2827, 0.917, 0.438], ["O", 0.8656, 0.6756, 0.2883], ["O", 0.4219, 0.5218, 0.4437], ["La", 0.4204, 0.2964, 0.4733], ["O", 0.4505, 0.588, 0.7378], ["O", 0.8583, 0.1032, 0.2933], ["O", 0.2092, 0.8589, 0.6943], ["O", 0.8681, 0.4841, 0.4699], ["O", 0.5035, 0.2102, 0.8887], ["Ta", 0.5461, 0.5645, 0.7895], ["O", 0.3445, 0.1448, 0.8078], ["O", 0.809, 0.898, 0.5584], ["Ta", 0.7512, 0.3154, 0.7444], ["La", 0.415, 0.9961, 0.7534], ["O", 0.2641, 0.048, 0.3419], ["O", 0.7224, 0.1489, 0.5849], ["La", 0.6494, 0.1034, 0.2702], ["O", 0.766, 0.1656, 0.7356], ["O", 0.11, 0.247, 0.5838], ["O", 0.4798, 0.3203, 0.3776], ["O", 0.1252, 0.3231, 0.7387], ["O", 0.6057, 0.602, 0.3546], ["O", 0.8962, 0.4948, 0.5746], ["O", 0.4231, 0.0074, 0.2367], ["O", 0.6367, 0.3302, 0.538], ["O", 0.3859, 0.7851, 0.4134], ["O", 0.5002, 0.9644, 0.6703], ["O", 0.6203, 0.308, 0.2259], ["La", 0.9523, 0.319, 0.5599], ["O", 0.7738, 0.1943, 0.4892], ["Ta", 0.0042, 0.2598, 0.3197], ["O", 0.1902, 0.9374, 0.6005], ["Ta", 0.9238, 0.6651, 0.4319], ["O", 0.049, 0.0291, 0.7814], ["Ta", 0.0814, 0.0613, 0.4361], ["La", 0.3265, 0.9918, 0.8822], ["O", 0.2087, 0.4914, 0.6433], ["O", 0.5107, 0.1434, 0.4649], ["O", 0.3812, 0.1203, 0.6771], ["O", 0.0617, 0.8882, 0.4265], ["Ta", 0.6027, 0.1219, 0.5271], ["Ta", 0.5811, 0.861, 0.8244], ["H", 0.5236, 0.2767, 0.2318], ["H", 0.6396, 0.3462, 0.1912], ["H", 0.9117, 0.721, 0.257], ["H", 0.1444, 0.9735, 0.2164], ["H", 0.027, 0.854, 0.9256], ["H", 0.8457, 0.6693, 0.8327], ["H", 0.0075, 0.7654, 0.8752], ["H", 0.801, 0.4985, 0.8268]]}, "structure_after_r2scan": {"lattice_angstrom": [[11.46, 0.0, 0.0], [-5.73, 9.924, 0.0], [0.0, 0.0, 25.908]], "sites_fractional": [["Mo", 0.1311, 0.671, 0.0656], ["Se", 0.7985, 0.3384, 0.002], ["Se", 0.8024, 0.3394, 0.1296], ["Mo", 0.2977, 0.0036, 0.0662], ["Se", 0.9641, 0.6713, 0.0018], ["Se", 0.966, 0.6719, 0.1306], ["Mo", 0.1332, 0.1751, 0.0664], ["Se", 0.7991, 0.839, 0.002], ["Se", 0.7992, 0.8386, 0.1307], ["Mo", 0.3003, 0.5066, 0.0659], ["Se", 0.9659, 0.172, 0.0017], ["Se", 0.9666, 0.1735, 0.1308], ["Mo", 0.4661, 0.8388, 0.0665], ["Se", 0.1329, 0.5051, 0.0014], ["Se", 0.1332, 0.5059, 0.13], ["Mo", 0.4646, 0.3382, 0.0662], ["Se", 0.1319, 0.0079, 0.003], ["Se", 0.132, 0.007, 0.1295], ["Mo", 0.6325, 0.6725, 0.0662], ["Se", 0.2998, 0.3399, 0.0016], ["Se", 0.2998, 0.3405, 0.1307], ["Mo", 0.8003, 0.0061, 0.0665], ["Se", 0.467, 0.6733, 0.0018], ["Se", 0.4661, 0.6725, 0.1305], ["Mo", 0.6322, 0.1718, 0.0666], ["Se", 0.2994, 0.8377, 0.0018], ["Se", 0.297, 0.8364, 0.1301], ["Mo", 0.7992, 0.5056, 0.0663], ["Se", 0.4656, 0.1714, 0.003], ["Se", 0.4612, 0.1685, 0.1296], ["Mo", 0.9649, 0.8379, 0.0663], ["Se", 0.632, 0.505, 0.0019], ["Se", 0.6316, 0.5054, 0.1303], ["Mo", 0.967, 0.3389, 0.0657], ["Se", 0.6333, 0.0061, 0.0024], ["Se", 0.6332, 0.0058, 0.131], ["Ta", 0.0638, 0.8783, 0.6723], ["Ta", 0.0859, 0.4156, 0.7003], ["O", 0.9936, 0.0771, 0.4837], ["O", 0.967, 0.3122, 0.3804], ["Ta", 0.8884, 0.8922, 0.7706], ["O", 0.701, 0.5796, 0.5759], ["O", 0.6412, 0.7931, 0.636], ["Ta", 0.7832, 0.5058, 0.5258], ["La", 0.374, 0.6668, 0.5001], ["O", 0.1985, 0.4801, 0.5423], ["O", 0.5936, 0.2068, 0.7828], ["O", 0.4564, 0.6019, 0.5809], ["O", 0.8438, 0.9398, 0.7116], ["O", 0.3569, 0.3532, 0.6506], ["O", 0.241, 0.7699, 0.5025], ["O", 0.5284, 0.9532, 0.8577], ["O", 0.0988, 0.6821, 0.407], ["La", 0.798, 0.8492, 0.3304], ["La", 0.6664, 0.4579, 0.3085], ["O", 0.0269, 0.3631, 0.2822], ["Ta", 0.6088, 0.6222, 0.4266], ["O", 0.6601, 0.5088, 0.4646], ["O", 0.3895, 0.3408, 0.5519], ["O", 0.9523, 0.3013, 0.6518], ["O", 0.2186, 0.0621, 0.4874], ["La", 0.0936, 0.6886, 0.7699], ["O", 0.0996, 0.0521, 0.6632], ["O", 0.1857, 0.2599, 0.3165], ["O", 0.5273, 0.4547, 0.8551], ["O", 0.4338, 0.9672, 0.3449], ["O", 0.5183, 0.6815, 0.8409], ["Ta", 0.661, 0.7221, 0.5739], ["O", 0.674, 0.0449, 0.3953], ["La", 0.0644, 0.0193, 0.5633], ["La", 0.53, 0.3181, 0.6248], ["O", 0.2208, 0.7381, 0.2983], ["Ta", 0.5338, 0.8836, 0.3704], ["O", 0.0986, 0.8632, 0.8972], ["O", 0.9322, 0.6672, 0.8448], ["O", 0.8218, 0.7435, 0.4136], ["O", 0.7129, 0.2752, 0.321], ["Ta", 0.3668, 0.9644, 0.6308], ["O", 0.9711, 0.0517, 0.3772], ["O", 0.6199, 0.7247, 0.4993], ["La", 0.0494, 0.537, 0.3352], ["O", 0.8536, 0.5355, 0.3707], ["O", 0.2734, 0.8519, 0.8083], ["O", 0.955, 0.7773, 0.6193], ["O", 0.4952, 0.384, 0.7623], ["O", 0.7912, 0.9368, 0.8227], ["La", 0.1054, 0.7026, 0.5705], ["O", 0.5481, 0.8626, 0.7573], ["La", 0.7598, 0.963, 0.4723], ["O", 0.6384, 0.8048, 0.404], ["La", 0.416, 0.693, 0.6736], ["La", 0.2611, 0.2117, 0.7326], ["O", 0.9317, 0.6987, 0.5048], ["Ta", 0.5263, 0.2963, 0.8298], ["O", 0.7419, 0.419, 0.8117], ["O", 0.1963, 0.6067, 0.7184], ["Ta", 0.3354, 0.2335, 0.3342], ["O", 0.2465, 0.2133, 0.4073], ["O", 0.5568, 0.9363, 0.515], ["O", 0.3169, 0.7844, 0.6086], ["O", 0.1419, 0.8964, 0.2448], ["O", 0.5985, 0.8655, 0.3059], ["Ta", 0.2867, 0.4021, 0.5899], ["O", 0.4649, 0.091, 0.578], ["O", 0.4365, 0.3041, 0.2749], ["La", 0.7377, 0.2785, 0.4102], ["O", 0.7367, 0.6901, 0.7851], ["O", 0.965, 0.7833, 0.733], ["O", 0.7025, 0.3703, 0.6858], ["Ta", 0.2953, 0.9191, 0.2863], ["La", 0.7497, 0.0403, 0.6598], ["O", 0.9524, 0.4385, 0.7467], ["La", 0.2917, 0.9101, 0.4376], ["O", 0.8282, 0.6926, 0.2777], ["O", 0.4281, 0.5162, 0.4431], ["La", 0.4292, 0.2905, 0.4708], ["O", 0.4515, 0.5845, 0.742], ["O", 0.8588, 0.0816, 0.2909], ["O", 0.2172, 0.862, 0.6944], ["O", 0.8699, 0.4786, 0.4651], ["O", 0.5139, 0.2081, 0.8908], ["Ta", 0.5523, 0.5634, 0.792], ["O", 0.3536, 0.1438, 0.81], ["O", 0.814, 0.8985, 0.5581], ["Ta", 0.7584, 0.3226, 0.7435], ["La", 0.4449, 0.0009, 0.7525], ["O", 0.2669, 0.048, 0.3301], ["O", 0.7285, 0.1501, 0.5861], ["La", 0.6617, 0.1014, 0.2714], ["O", 0.7471, 0.1603, 0.729], ["O", 0.1168, 0.2387, 0.5811], ["O", 0.4963, 0.3112, 0.3756], ["O", 0.1334, 0.3157, 0.7395], ["O", 0.6099, 0.5946, 0.3549], ["O", 0.9037, 0.4889, 0.5707], ["O", 0.4346, 0.9915, 0.2404], ["O", 0.643, 0.3241, 0.5362], ["O", 0.3913, 0.7716, 0.4154], ["O", 0.5063, 0.9514, 0.6686], ["O", 0.627, 0.2997, 0.2267], ["La", 0.9584, 0.3125, 0.5593], ["O", 0.7802, 0.1862, 0.4894], ["Ta", 0.0049, 0.2259, 0.3261], ["O", 0.1966, 0.9341, 0.6011], ["Ta", 0.9346, 0.6647, 0.4288], ["O", 0.0639, 0.0218, 0.7797], ["Ta", 0.0938, 0.0552, 0.4311], ["La", 0.3331, 0.9863, 0.8788], ["O", 0.2199, 0.4779, 0.6449], ["O", 0.5183, 0.1354, 0.4646], ["O", 0.3993, 0.1183, 0.6776], ["O", 0.0714, 0.8833, 0.4164], ["Ta", 0.6091, 0.1159, 0.5275], ["Ta", 0.6002, 0.8629, 0.8239], ["H", 0.5331, 0.2789, 0.2365], ["H", 0.6421, 0.3361, 0.1921], ["H", 0.9065, 0.7303, 0.2555], ["H", 0.1507, 0.9685, 0.2228], ["H", 0.0535, 0.8993, 0.9173], ["H", 0.856, 0.6759, 0.833], ["H", 0.9934, 0.7476, 0.8686], ["H", 0.8098, 0.4968, 0.8305]]}, "definitions": "The barrier for holes is the channel's valence edge less the insulator's, and that for electrons is the insulator's conduction edge less the channel's. By our own rule, the glass's valence edge passes over one filled level for every 20 anions, which in oxides usually puts it 0.2 to 0.7 eV under the highest, and with nitrogen can put it further. Its conduction edge passes over up to as many empty levels that are spread over fewer than ten atoms.", "run_times": ["r²SCAN and HSE06 on the channel in our DFT code, 2 runs (3 to 12 atoms): 10 to 58 s each on 16 vCPUs (AMD EPYC).", "melt, quench and vibrations of the glass with PET-MAD, 6 runs (96 atoms): 707 to 2,110 s each on 4 vCPUs (AMD EPYC, Intel Xeon).", "r²SCAN relaxation of the glass in our DFT code, 6 runs (96 atoms): 249 to 568 s each on 16 vCPUs (AMD EPYC).", "levels of the glass in our DFT code, once with HSE06 and twice with dielectric-dependent PBE0, 6 runs (96 atoms): 239 to 573 s each on 16 vCPUs (AMD EPYC, Intel Xeon).", "melt and quench of the film with PET-MAD, 16 runs (126 atoms): 955 to 2,095 s each on 4 vCPUs (AMD EPYC, Intel Xeon).", "relaxation of the sheet on the film with PET-MAD and D3, 16 runs (162 atoms): 455 to 770 s each on 4 vCPUs (AMD EPYC).", "r²SCAN+rVV10 relaxation of the stack in our DFT code, 15 runs (162 atoms): 79 to 463 s each on 16 vCPUs (AMD EPYC, Intel Xeon).", "r²SCAN+rVV10 relaxation of the stack in our DFT code, with no result as it stopped with an error, 2 runs: 568 to 605 s each on 16 vCPUs (AMD EPYC)."]}